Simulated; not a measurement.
{"formula": "In2O3", "space_group": "Ia-3", "property": "relaxed structure and ground state", "method": {"name": "PBE", "program": "dft", "in_general": "The crystal is relaxed with density functional theory in a plane-wave PAW code, using PBE, a GGA functional, with spin. DFT starts from a learned potential's guess (PET-MAD or PET-OMat) where that lies near the starting structure, and from the starting structure too where the guess goes far. A few collinear magnetic orders are tried wherever a moment survives, and the relaxation keeps the starting symmetry unless such an order lowers it. All this is at 0 K, for perfectly ordered crystals, without zero-point energy, spin–orbit coupling, a Hubbard U or long-range dispersion forces."}, "values": {"volume_Å3_per_atom": 13.61, "density_g_per_cm3": 6.77, "formation_energy_eV_per_atom": -1.556, "band_gap_eV": 0.94, "least_direct_gap_eV": 0.94, "magnetic_order": "none"}, "structure": {"cell": {"a": 10.288}, "sites": [["In", "8a", 0, 0, 0], ["In", "24d", 0.2839, 0, 0.25], ["O", "48e", 0.0954, 0.1397, 0.6325]], "relaxed_in": "PBE", "starting_structure": "a measured one from the Crystallography Open Database", "before_relaxation": {"space_group": "Ia-3", "cell": {"a": 10.117}, "sites": [["In", "8a", 0, 0, 0], ["In", "24d", 0.2837, 0, 0.25], ["O", "48e", 0.0942, 0.1412, 0.6296]]}}, "measured": ["Measured at an unlisted temperature: a = 10.117 Å (Marezio, Acta Crystallographica, 1966; COD 2310009). The relaxed volume is 5.2% larger. In the measured cell, the relaxed fractional coordinates put every atom within 0.04 Å of its measured place."], "notes_on_the_results": {"notes": ["Relaxed In₂O₃: space group Ia-3, 40 atoms in the primitive cell, 13.61 Å³ per atom, 6.77 g/cm³", "Neighbours: In1 has 6 O at 2.21 Å [InO₆ octahedron, angles 81 to 99°]. In2 has 6 O (2 at 2.16, 2 at 2.24 and 2 at 2.25 Å). O has 4 In at 2.16 to 2.25 Å. The shortest In–In distance is 3.40 Å.", "Formation energy: −1.556 eV per atom, from tetragonal In (space group I4/mmm) and O₂ molecules.", "Magnetism: no moments survive from a start with parallel spins.", "Band gap (PBE): 0.94 eV, direct, at Γ."]}, "run_times": {"this_calculation": ["The learned potential PET-MAD, first guess at the structure, which DFT may not use (40 atoms): 16 s on 4 vCPUs (Intel Xeon).", "PBE single point, 2 runs (40 atoms): 39 s (5×5×5 k-mesh) and 56 s (3×3×3 k-mesh, spin-polarised) on 4 vCPUs (AMD EPYC).", "PBE relaxation, 2 runs (40 atoms): 8 s (32 k-points, 2 steps) and 18 s (3×3×3 k-mesh, 6 steps) on 16 vCPUs (AMD EPYC).", "PBE single point with band energies (40 atoms, 4×4×4 k-mesh, bands at 21 k-points): 15 s on 16 vCPUs (AMD EPYC).", "PBE single point with band energies (40 atoms, 4×4×4 k-mesh, bands at 2 k-points): 39 s on 4 vCPUs (AMD EPYC).", "Together these used 21 vCPU-minutes."]}}